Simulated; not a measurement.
{"formula": "AgZn7Al4", "space_group": "P-3m1", "property": "relaxed structure and formation energy", "method": {"name": "r²SCAN", "program": "dft", "known_error": "On alloys and other crystals with few anions or none in our tests, it missed measured formation enthalpies by 0.05 eV per atom and volumes by 1.5% on average. Its competing phases and elements may have used one too. Put on one zero, their energies agreed within 0.13 meV per atom in nine of ten, but about one magnetic run in fifty ended in another state."}, "notes": ["A learned potential took the relaxation's first steps, and DFT finished it. No distortion of lower symmetry was looked for, except any that an order of spins or orbitals brings, so the crystal may be unstable against one.", "The hull is built from a list of measured and predicted phases of these elements, in the same method. Most of those were relaxed by a learned potential and then loosely by DFT, which in a few left the potential's cell as it was.", "In our tests the cohesive energies of 22 transition metals missed by 0.4 eV per atom on average, and a compound carries its elements' errors in proportion.", "The states at the Fermi level are averaged over about 0.1 eV.", "A label such as Zn1 counts that element's sites, in the structure's order.", "The formation energy is relative to fcc Ag, hcp Zn and fcc Al.", "Our list of phases has no other structure of this formula, so none was compared."], "structure": {"cell": {"a": 2.857, "c": 25.806}, "sites": [["Ag", "1a", 0, 0, 0], ["Zn", "1b", 0, 0, 0.5], ["Zn", "2c", 0, 0, 0.252], ["Zn", "2d", "1/3", "2/3", 0.0851], ["Zn", "2d", "1/3", "2/3", 0.3325], ["Al", "2d", "1/3", "2/3", 0.5838], ["Al", "2d", "1/3", "2/3", 0.8316]], "relaxed_in": "r²SCAN", "before_relaxation": {"source": "a calculated one from the Alexandria database", "space_group": "P-3m1", "cell": {"a": 2.896, "c": 26.22}, "sites": [["Ag", "1a", 0, 0, 0], ["Zn", "1b", 0, 0, 0.5], ["Zn", "2c", 0, 0, 0.2515], ["Zn", "2d", "1/3", "2/3", 0.0855], ["Zn", "2d", "1/3", "2/3", 0.3339], ["Al", "2d", "1/3", "2/3", 0.5828], ["Al", "2d", "1/3", "2/3", 0.8313]]}}, "values": {"formation_energy_eV_per_atom": 0.018, "energy_above_hull_meV_per_atom": 33, "cohesive_energy_eV_per_atom": 2.28, "band_gap_eV": 0.0, "states_at_fermi_level_per_eV_per_atom": 0.26, "unenhanced_sommerfeld_coefficient_mJ_per_K2_per_mol_of_atoms": 0.62, "density_g_per_cm3": 6.13, "volume_Å3_per_atom": 15.21, "magnetic_order": "none", "dimensions_of_bonding": 3, "is_polar": false, "nearest_neighbours_Å": {"Zn–Zn": 2.65, "Zn–Al": 2.71, "Ag–Zn": 2.75}, "neighbours": {"Ag": "6 Zn at 2.75 Å and 6 Ag at 2.86 Å [cuboctahedron]", "Zn1": "6 Al at 2.72 Å and 6 Zn at 2.86 Å [cuboctahedron]", "Zn2 and Zn4": "9 Zn at 2.65 to 2.86 Å and 3 Al at 2.72 Å [cuboctahedron]", "Zn3": "3 Al at 2.71 Å, 3 Ag at 2.75 Å and 6 Zn at 2.86 Å [cuboctahedron]", "Al1 and Al2": "6 Zn at 2.71 to 2.72 Å and 6 Al at 2.86 Å [cuboctahedron]"}, "lowest_mixture_of_other_formulas": [{"formula": "AgZn5", "space_group": "P-62m", "share_of_atoms": 0.5, "formation_energy_eV_per_atom": -0.032, "structure_is_from": "OQMD"}, {"formula": "Al", "share_of_atoms": 0.333}, {"formula": "Zn", "share_of_atoms": 0.167}], "energy_above_that_mixture_meV_per_atom": 33}, "notes_on_the_results": {"notes": ["The relaxed crystal is itself among the listed phases, one from Alexandria.", "No lower state came from starting with parallel spins."]}, "run_times": {"relaxation_and_ground_state": ["The learned potential PET-MAD, first guess at the structure, which DFT may not use (12 atoms): 12 s on 4 vCPUs (AMD EPYC).", "r²SCAN single point, 5 runs (12 atoms): from 9 s (64 k-points, spin-polarised) to 21 s (648 k-points) on 4 vCPUs (AMD EPYC), summing to 69 s.", "r²SCAN relaxation, 2 runs (12 atoms): 18 s (648 k-points, 8 steps) and 21 s (338 k-points, 19 steps) on 16 vCPUs (AMD EPYC).", "r²SCAN single point with band energies (12 atoms, 392 k-points, bands at 122 k-points): 10 s on 16 vCPUs (AMD EPYC).", "Together these used 18 vCPU-minutes."]}}